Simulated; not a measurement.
{"formula": "CeGdAl2O6", "space_group": "Imm2", "property": "band gap", "method": {"name": "HSE06, without phonons or spin–orbit coupling", "program": "dft", "known_error": "We have no test on such magnets, and in our tests on 44 magnetic insulators of 3d metals HSE06 missed the measured gap by 0.7 eV on average."}, "notes": ["The least direct gap is taken within one spin.", "HSE06 with spin–orbit coupling isn't set up here for magnets.", "Spin–orbit coupling, which is left out, splits a partly filled f shell, and may change this gap markedly.", "The remaining notes are on the crystal's structure and ground state.", "r²SCAN+U can choose the wrong magnetic order, or give one to a crystal that really has none."], "caution": "The crystal's structure or ground state is in some doubt; see the notes after the results.", "values": {"band_gap_eV": 3.33, "gap_type": "between opposite spins", "valence_top_at": "Γ", "conduction_bottom_at": "Γ", "least_direct_gap_eV": 3.69, "least_direct_gap_at": "Γ", "band_gap_with_spin_orbit_eV": null, "sizes_of_the_largest_moments_within_atomic_spheres_μB": {"Gd": 6.89, "Ce": 0.94}}, "structure": {"cell": {"a": 5.298, "b": 7.481, "c": 5.322}, "sites": [["Ce", "2a", 0, 0, 0], ["Gd", "2b", 0, 0.5, 0.0111], ["Al", "4d", 0, 0.2499, 0.5016], ["O", "2a", 0, 0, 0.4431], ["O", "2b", 0, 0.5, 0.5738], ["O", "8e", 0.2448, 0.2849, 0.2455]], "relaxed_in": "r²SCAN+U (U = 1 eV on Ce)", "starting_structure": "a guess, made by putting other elements into another crystal's structure, and relaxing or resizing it with learned potentials"}, "ground_state": {"method": "r²SCAN+U", "program": "dft", "energy_above_hull_meV_per_atom": 11, "band_gap_eV": 1.73, "magnetic_order": "ferrimagnetic", "kind_of_order_is_decided_in_this_method": false}, "notes_on_the_results": {"notes": ["The valence top is in the minority spin, and the conduction bottom in the other.", "The remaining notes are on the crystal's structure and ground state.", "The magnetic order is undecided, since the lowest states are too close to rank with confidence."]}, "run_times": {"this_property": ["HSE06 single point with band energies (10 atoms, 4×4×4 k-mesh, bands at 2 k-points, spin-polarised): 73 s on 16 vCPUs (Intel Xeon)."]}}